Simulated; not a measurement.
{"formula": "Ag3AuTe2", "space_group": "Ibam", "property": "electric field gradients and quadrupole couplings", "method": {"name": "r²SCAN+rVV10", "program": "dft", "known_error": "These runs use's own PAW data, which differ from the ground state's."}, "notes": ["The gradients are for atoms at rest. Vzz is the tensor's principal value of largest size. A coupling is the size of eQVzz/h, for the isotope's tabulated quadrupole moment Q (Stone, IAEA, INDC(NDS)-0833, 2021). A site's number counts its element's sites in the structure's order.", "Spin–orbit coupling is left out, which can move the gradients at and beside Au and Te. In our tests it moved some heavy elements' by next to nothing, and Bi's in Bi₂Se₃ by over half.", "The remaining notes are on the crystal's structure and ground state.", "r²SCAN+rVV10 puts Cu's and Ag's filled d levels too high, so such a compound's gap is typically 0.6 to 1.1 eV too narrow, and can close."], "caution": "Some of these results are doubtful; see the notes after them.", "values": {"sites": {"Ag1": {"Vzz_1e21_V_per_m2": -2.72, "asymmetry": 0.47}, "Ag2": {"Vzz_1e21_V_per_m2": -1.73, "asymmetry": 0.35}, "Au": {"Vzz_1e21_V_per_m2": -31.4, "asymmetry": 0.19, "Vzz_axis": "towards a neighbouring Te", "isotope": "197Au", "quadrupole_coupling_size_MHz": 415, "highest_NQR_line_MHz": 209}, "Te": {"Vzz_1e21_V_per_m2": 25.6, "asymmetry": 0.98}}}, "structure": {"cell": {"a": 7.48, "b": 10.156, "c": 7.737}, "sites": [["Ag", "4a", 0, 0, 0.25], ["Ag", "8g", 0, 0.2902, 0.25], ["Au", "4d", 0.5, 0, 0], ["Te", "8j", 0.2081, 0.1431, 0]], "relaxed_in": "r²SCAN+rVV10", "starting_structure": "a calculated one from the Alexandria database"}, "ground_state": {"method": "r²SCAN+rVV10", "program": "dft", "energy_above_hull_meV_per_atom": 85, "magnetic_order": "none"}, "notes_on_the_results": {"notes": ["By Löwdin's projections in the DFT code, Au's d orbitals hold 9.74 electrons, and dxy + dx²−y² − (dxz + dyz)/2 − dz² is +0.15, with z along the axis of Vzz. These counts move charge from anions to cations, so they compare only between sites with like neighbours, and to about 0.03 electron. A positive imbalance makes Vzz more positive, but uneven p orbitals, which aren't counted, often outweigh it.", "The gradient at Au is less sure than the known error says. Those of linear gold(I) were 11 to 38% too small, and those of square-planar gold(III) up to 1.9 mm/s off, most of all where the measured one is near zero.", "At Ag1, Ag2 and Te, a coarser mesh of k-points may change the gradient by up to a quarter, or by 0.04 × 10²¹ V/m² where it is small.", "Where the asymmetry is near 1, Vzz's sign and axis say little.", "The remaining notes are on the crystal's structure and ground state.", "Another structure of this formula, a measured one (COD 1509890) in space group I4_132, lies 82 meV per atom below the crystal."]}, "run_times": {"this_property": ["r²SCAN+rVV10 single point with electric field gradients (12 atoms, 9×9×9 k-mesh): 2.0 min on 4 vCPUs (Intel Xeon).", "r²SCAN+rVV10 single point with electric field gradients on a coarser k-mesh as a check (12 atoms, 300 k-points): 56 s on 4 vCPUs (Intel Xeon).", "r²SCAN+rVV10 single point (12 atoms, 300 k-points): 19 s on 16 vCPUs (AMD EPYC).", "Together these used 17 vCPU-minutes."]}}